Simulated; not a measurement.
{"formula": "LaVSb3", "space_group": "Pbcm", "property": "relaxed structure and formation energy", "method": {"name": "r²SCAN+rVV10", "program": "dft"}, "notes": ["A learned potential took the relaxation's first steps, and DFT finished it. No distortion of lower symmetry was looked for, except any that an order of spins or orbitals brings, so the crystal may be unstable against one.", "The values with spin–orbit coupling rest on a further run, with no atom moved and the spins started along c. All the others leave it out.", "The hull is built from a list of measured and predicted phases of these elements, in the same method. Most of those were relaxed by a learned potential and then loosely by DFT, which in a few left the potential's cell as it was.", "In our tests the cohesive energies of 22 transition metals missed by 0.4 eV per atom on average, and a compound carries its elements' errors in proportion.", "The states at the Fermi level are averaged over about 0.1 eV.", "A label such as Sb1 counts that element's sites, in the structure's order.", "Our list of phases has no other structure of this formula, so none was compared.", "r²SCAN+rVV10 can give a metal moments that are too large, or that the real one lacks, and can choose the wrong order."], "values": {"formation_energy_eV_per_atom": -0.741, "energy_above_hull_meV_per_atom": 0, "cohesive_energy_eV_per_atom": 4.25, "band_gap_eV": 0.0, "states_at_fermi_level_per_eV_per_atom": 0.4, "unenhanced_sommerfeld_coefficient_mJ_per_K2_per_mol_of_atoms": 0.94, "density_g_per_cm3": 7.13, "volume_Å3_per_atom": 25.87, "magnetic_order": "antiferromagnetic", "kind_of_order_is_decided_in_this_method": true, "net_moment_μB_per_formula_unit": 0.0, "formation_energy_with_spin_orbit_eV_per_atom": -0.742, "band_gap_with_spin_orbit_eV": 0.0, "states_at_fermi_level_with_spin_orbit_per_eV_per_atom": 0.42, "dimensions_of_bonding": 3, "is_polar": false, "nearest_neighbours_Å": {"V–Sb": 2.76, "Sb–Sb": 3.06, "La–Sb": 3.31}, "neighbours": {"La": "9 Sb at 3.31 to 3.47 Å and 2 V at 3.61 Å", "V": "6 Sb (2 at 2.76 and 4 at 2.77 Å), 2 V at 3.06 Å and 2 La at 3.61 Å", "Sb1": "4 Sb (2 at 3.06 and 2 at 3.15 Å) and 4 La (2 at 3.37 and 2 at 3.38 Å)", "Sb2": "2 V at 2.77 Å (67° apart), 1 Sb at 3.16 Å and 4 La (3 at 3.31 and 1 at 3.47 Å)", "Sb3": "4 V (2 at 2.76 and 2 at 2.77 Å), 1 Sb at 3.16 Å and 1 La at 3.37 Å"}, "lowest_mixture_of_other_formulas": [{"formula": "V3Sb4", "space_group": "C2/m", "share_of_atoms": 0.467, "formation_energy_eV_per_atom": -0.257, "structure_is_from": "Alexandria"}, {"formula": "LaSb2", "space_group": "Cmce", "share_of_atoms": 0.4, "formation_energy_eV_per_atom": -1.043, "structure_is_from": "the Materials Project"}, {"formula": "LaSb", "space_group": "Fm-3m", "share_of_atoms": 0.133, "formation_energy_eV_per_atom": -1.52, "structure_is_from": "the Materials Project"}], "energy_above_that_mixture_meV_per_atom": -1}, "measured": ["Measured: band gap 0 eV (metallic, no gap)."], "structure": {"cell": {"a": 13.408, "b": 6.302, "c": 6.123}, "sites": [["La", "4d", 0.1911, 0.0017, 0.25], ["V", "4c", 0.5957, 0.25, 0], ["Sb", "4c", 0.9987, 0.25, 0], ["Sb", "4d", 0.2845, 0.4874, 0.25], ["Sb", "4d", 0.4374, 0.1066, 0.25]], "relaxed_in": "r²SCAN+rVV10", "before_relaxation": {"source": "a calculated one from the Materials Project", "space_group": "Pbcm", "cell": {"a": 13.426, "b": 6.316, "c": 6.152}, "sites": [["La", "4d", 0.1915, 0.0021, 0.25], ["V", "4c", 0.5922, 0.25, 0], ["Sb", "4c", 0.9991, 0.25, 0], ["Sb", "4d", 0.2852, 0.5004, 0.25], ["Sb", "4d", 0.4368, 0.102, 0.25]]}}, "notes_on_the_results": {"notes": ["The formation energy is relative to double hcp La, bcc V and rhombohedral Sb."], "on_the_method": {"known_error": "On compounds with a large volume per atom in our tests, it missed measured formation enthalpies by 0.06 eV per atom and volumes by 1.7% on average. Its competing phases and elements may have used any of our builds. Put on one zero, their energies agreed within 0.13 meV per atom in nine of ten, but about one magnetic run in fifty ended in another state."}}, "run_times": {"relaxation_and_ground_state": ["The learned potential PET-OMat, first guess at the structure, which DFT may not use (20 atoms): 8 s on 4 vCPUs (AMD EPYC).", "r²SCAN+rVV10 single point (20 atoms, 18 k-points, spin-polarised): 46 s on 4 vCPUs (Intel Xeon Platinum 8259CL).", "r²SCAN+rVV10 single point, 24 runs: from 11 s (20 atoms, 100 k-points, light settings) to 2.1 min (40 atoms, 112 k-points, spin-polarised) on 16 vCPUs, summing to 19 min.", "r²SCAN+rVV10 single point (20 atoms, 180 k-points, spin-polarised): 4 s on one H100 GPU.", "r²SCAN+rVV10 relaxation (20 atoms, 72 k-points, spin-polarised, 7 steps): 4.2 min on 4 vCPUs (Intel Xeon 6975P-C).", "r²SCAN+rVV10 relaxation, 6 runs (spin-polarised): from 52 s (20 atoms, 180 k-points, 6 steps) to 7.7 min (40 atoms, 112 k-points, 7 steps) on 16 vCPUs, summing to 15 min.", "r²SCAN+rVV10 single point with band energies (20 atoms, 224 k-points, bands at 182 k-points, spin-polarised): 74 s on 16 vCPUs (AMD EPYC).", "r²SCAN+rVV10 single point with density of states (20 atoms, 75 k-points, 600-point k-mesh for the density of states, spin-polarised): 47 s on 16 vCPUs (AMD EPYC).", "r²SCAN+rVV10+SOC single point with density of states (20 atoms, 75 k-points, 600-point k-mesh for the density of states): 2.5 min on 16 vCPUs (AMD EPYC).", "Together these used 11 vCPU-hours and 4 s of an H100."]}}